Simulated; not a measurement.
{"formula": "CaAgO2", "space_group": "Cmmm", "property": "Bader charges", "method": {"name": "r²SCAN, with Bader's analysis of the density", "program": "our DFT code", "known_error": "In our tests on over 100 crystals, our DFT code's and VASP's mean charges of an element differed by 0.01 e in the median, and by about 0.3 e at most, in perchlorates, where our DFT code's match a calculation with all the electrons."}, "notes": ["Sites are numbered by element in the order of the structure's list, and are given only where an element's atoms differ by 0.05 e or more.", "A Bader charge is not an oxidation state: in a salt it's usually smaller, and in an alloy it also counts how the atoms share the space.", "Our own script averages the atoms' charges, and gives any maximum of the density on a bond between two like atoms of a non-metal or metalloid to those atoms.", "Electrons between the atoms, as in an electride, count as an atom's unless the density has a maximum there."], "caution": "The crystal's structure or ground state is in some doubt; see the notes after the results.", "values": {"mean_charges_e": {"Ag": 0.83, "Ca": 1.56, "O": -1.2}, "charges_of_unlike_sites_e": {"Ag1": 0.89, "Ag2": 0.77, "O1": -1.08, "O2": -1.31}, "mean_basin_volumes_Å3": {"Ag": 15.6, "Ca": 11.3, "O": 12.9}}, "structure": {"cell": {"a": 6.707, "b": 9.529, "c": 3.302}, "sites": [["Ag", "2a", 0, 0, 0], ["Ag", "2b", 0.5, 0, 0], ["Ca", "4f", 0.25, 0.25, 0.5], ["O", "4h", 0.2082, 0, 0.5], ["O", "4i", 0, 0.2771, 0]], "relaxed_in": "r²SCAN", "starting_structure": "a calculated one from the Materials Project"}, "ground_state": {"method": "r²SCAN", "program": "our DFT code", "energy_above_hull_meV_per_atom": 20, "magnetic_order": "none"}, "notes_on_the_results": {"notes": ["The remaining notes are on the crystal's structure and ground state.", "The crystal lies 20 meV per atom above another structure of this formula, one built by analogy with a form of SrAgO₂, in space group C2/m.", "By the formula's charges, there are holes on its Ag or its anions, which r²SCAN may spread too far. So the real crystal may have moments or a gap, as most other salts with such holes do in our calculations."]}, "run_times": {"this_property": ["Our DFT code, r²SCAN single point with Bader charges (8 atoms, 864 k-points): 21 s on 4 vCPUs (AMD EPYC)."]}}